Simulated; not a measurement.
{"material": "amorphous Ge₁₆As₉P₇Se₆₈", "nominal_atomic_percent": {"As": 9.0, "Ge": 16.0, "P": 7.0, "Se": 68.0}, "how_its_cells_were_made": "A learned potential (a NEP) cooled 6 melts of about 100 atoms (starting temperature 1200 K) at 0.7 K/ps, under 0.3 GPa, and another, PET-MAD, annealed them. VASP, in r²SCAN+rVV10 without spin, then relaxed each glass's atoms and volume at 0 K. The melts were cooled under a load, which was chosen to bring six trial glasses near their measured densities. So fast a quench leaves more disorder than a real glass has, and the composition may really crystallise or unmix.", "cell": "Number 3 of 6. One cell's values scatter about the glass's.", "atoms_in_the_cell": {"As": 9, "Ge": 16, "P": 7, "Se": 68}, "structure": {"method": "A learned potential's quench, last relaxed in r²SCAN+rVV10 by our DFT code.", "cubic_cell_side_angstrom": 14.439, "positions_angstrom": {"As": [[10.04, 0.51, 13.49], [6.81, 8.47, 2.54], [12.63, 10.23, 11.26], [13.39, 0.25, 9.48], [3.89, 14.41, 1.81], [1.48, 5.53, 2.05], [4.71, 9.23, 9.35], [1.99, 2.5, 0.12], [13.61, 7.38, 0.13]], "Ge": [[14.06, 10.15, 2.46], [13.96, 8.86, 8.69], [3.35, 13.21, 7.35], [5.01, 11.43, 1.21], [11.48, 14.32, 1.76], [6.9, 14.06, 7.58], [10.66, 5.76, 13.05], [12.68, 3.25, 10.19], [5.68, 6.18, 5.19], [2.92, 4.79, 5.14], [12.33, 9.11, 5.56], [8.91, 11.66, 11.92], [7.28, 4.84, 12.49], [8.78, 3.85, 4.7], [2.1, 9.37, 0.1], [4.37, 2.72, 12.09]], "P": [[12.38, 12.78, 4.31], [9.78, 1.1, 6.57], [8.38, 5.42, 1.56], [2.32, 0.42, 10.05], [4.59, 5.82, 10.7], [7.85, 8.78, 11.42], [8.84, 0.45, 4.64]], "Se": [[13.74, 5.16, 1.13], [9.54, 6.98, 0.37], [13.55, 3.74, 12.37], [1.69, 9.0, 2.4], [9.02, 12.82, 13.96], [13.35, 10.78, 0.25], [9.14, 8.27, 3.28], [7.23, 2.09, 4.39], [11.41, 1.28, 10.45], [8.19, 1.59, 8.07], [9.11, 5.71, 11.23], [7.71, 13.15, 5.46], [0.5, 0.15, 11.4], [12.56, 8.49, 3.28], [2.74, 12.65, 9.55], [0.08, 11.99, 3.82], [2.87, 4.32, 11.13], [1.19, 14.04, 6.66], [1.67, 3.14, 2.41], [4.81, 0.62, 7.1], [13.08, 5.58, 7.51], [3.94, 0.44, 11.66], [10.66, 3.1, 5.98], [11.73, 8.97, 9.37], [1.02, 11.38, 13.86], [7.06, 10.82, 2.24], [4.72, 4.76, 3.54], [8.07, 3.74, 0.0], [5.45, 6.32, 12.79], [4.06, 5.95, 6.9], [8.23, 9.02, 9.15], [0.98, 5.9, 4.41], [3.19, 7.65, 10.48], [11.48, 5.12, 9.21], [4.42, 9.56, 14.24], [1.79, 0.17, 0.64], [12.38, 0.12, 14.03], [12.69, 0.54, 3.65], [9.47, 1.04, 1.36], [6.57, 2.99, 11.2], [4.22, 11.26, 6.28], [11.51, 3.55, 13.5], [0.52, 10.14, 10.34], [9.88, 9.5, 12.25], [2.52, 2.86, 6.4], [11.88, 12.46, 10.95], [6.39, 7.65, 8.62], [14.35, 9.79, 6.52], [3.39, 12.22, 2.74], [4.4, 2.85, 0.04], [6.84, 12.49, 9.26], [3.22, 9.5, 7.45], [5.63, 8.49, 4.64], [9.41, 12.51, 9.79], [9.12, 8.75, 5.61], [1.63, 1.15, 4.97], [10.05, 4.51, 2.8], [7.84, 5.59, 6.03], [6.71, 10.7, 12.0], [11.22, 14.1, 7.09], [0.45, 6.62, 8.61], [10.52, 10.68, 5.81], [1.29, 7.47, 13.38], [12.5, 7.1, 12.43], [5.45, 13.5, 0.19], [11.14, 7.2, 6.45], [14.24, 2.49, 8.64], [11.0, 12.14, 2.59]]}}, "density": {"method": "The volume that VASP's r²SCAN+rVV10 gave after the learned potential's quench.", "known_error": "It was about 4% under the measured density in 32 chalcogenide glasses and films.", "g_per_cm3": 4.09}, "thermal_conductivity": {"method": "Calculated by the harmonic theory of Allen and Feldman, in r²SCAN+rVV10 without spin, by our plane-wave PAW DFT code. That relaxed the cell's atoms again at its volume, to 0.003 eV/Å, and found its force constants by perturbation theory, at 300 eV and Γ. They were interpolated to 4×4×4 wavevectors, with the long-ranged forces of the Born charges. A mode's diffusivity sums its couplings to the others by the heat flux, and we gave that sum's delta function a Gaussian's standard deviation of 0.4 meV, which is four spacings of the lower half of the modes. The modes have Bose–Einstein statistics, and the structure is frozen at every temperature. Anharmonicity, the long free paths of sound waves, any electrons' heat and a film's interfaces are left out.", "known_error": "It usually reads low, and it failed its check on changes. For about 35 chalcogenide glasses and films at room temperature, it gave a median of about 0.75 of the measured value, and 0.6 to 1.15 for eight in ten. Most bulk selenides read about 0.7, as did Ge₂Sb₂Te₅, the best-measured film, while one laboratory's films and two Te-rich glasses mostly read high. It followed the changes among bulk Ge–Ga–Se glasses, but among like tellurides it did worse than assuming none. Other temperatures are unchecked, and many such glasses soften or crystallise below 600 K.", "at_300_k_w_per_m_k": 0.143, "along_x_y_and_z_at_300_k_w_per_m_k": [0.133, 0.164, 0.132], "by_temperature_w_per_m_k": {"100 K": 0.129, "150 K": 0.137, "200 K": 0.14, "250 K": 0.142, "300 K": 0.143, "400 K": 0.144, "500 K": 0.145, "600 K": 0.145}}, "dielectric_response": {"method": "Perturbation theory in r²SCAN+rVV10 by our DFT code, on one shifted k-point, with the ions' part from the harmonic modes at Γ. One soft mode can dominate that part in a cell.", "known_error": "These weren't checked against measurements, and defect levels in a quenched cell's gap can inflate them. In 99 chalcogenide cells the electronic constant was a median 6% above that of a method in VASP, and the static one 9%.", "electronic_dielectric_constant": 6.81, "static_dielectric_constant": 9.87, "mean_born_charges_e": {"As": 1.79, "Ge": 2.44, "P": 1.45, "Se": -0.96}}, "run_times": ["r²SCAN+rVV10 relaxation, perturbation theory with a field and Allen–Feldman sums in our DFT code (100 atoms): 1,005 s on 16 vCPUs (AMD EPYC)."]}